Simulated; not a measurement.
{"formula": "Cu2V2O7", "space_group": "C2/c", "property": "magnetic ordering temperature, exchange couplings and magnons", "method": {"name": "r²SCAN+U (U = 3 eV on Cu and 1 eV on V) fit to collinear orders' energies, with a classical Monte Carlo", "program": "The DFT code and UppASD 6.0.2", "known_error": "Our tests had too few crystals with such spins to give its error."}, "notes": ["The couplings are from the energies of collinear orders, with the relaxed crystal held. 23 runs were made, in cells of up to 44 atoms. The k-meshes have 16 to 30 points.", "The magnons are from linear spin-wave theory without anisotropy.", "Without a U, this fit gave KCuF₃ five times its measured temperature, so with spins on Cu its temperatures may be far too high.", "The Curie–Weiss temperature is much rougher than an ordering temperature, and can have the wrong sign where couplings compete.", "A coupling's neighbours are the number of such pairs that an atom of its first site has, on average.", "With the same couplings, quantum spins S would have mean-field and Curie–Weiss temperatures (S + 1)/S times as large as these classical ones.", "With a U the couplings and magnons may still be too strong. Classical spins order too low, which can hide that in the temperature.", "The remaining notes are on the crystal's structure and ground state.", "In our tests on ten oxides and oxychlorides of divalent Cu, the gap in r²SCAN with a U missed measured ones by 0.4 eV on average, and was from 1.0 too narrow to 0.4 too wide.", "r²SCAN+U can choose the wrong magnetic order, or give one to a crystal that really has none."], "caution": "The crystal's structure or ground state is in some doubt; see the notes after the results.", "structure": {"cell": {"a": 7.72, "b": 8.008, "c": 10.109, "beta": 109.93}, "sites": [["Cu", "8f", 0.1874, 0.0727, 0.485], ["V", "8f", 0.2238, 0.2785, 0.7869], ["O", "4e", 0, 0.636, 0.25], ["O", "8f", 0.123, 0.089, 0.1031], ["O", "8f", 0.2674, 0.4038, 0.1346], ["O", "8f", 0.2358, 0.2514, 0.3712]], "relaxed_in": "r²SCAN+U (U = 3 eV on Cu and 1 eV on V)", "starting_structure": "a calculated one from the Materials Project"}, "values": {"neel_temperature_K": 22, "mean_field_temperature_K": 35, "curie_weiss_temperature_K": -29, "model_keeps_the_order": true, "magnon_bandwidth_meV": 19, "fastest_magnon_speed_km_per_s": 9.4, "slowest_magnon_speed_km_per_s": 2.3, "mean_spins_with_what_they_induce_μB": {"Cu": 1.0}, "chief_couplings": [{"pair": "Cu–Cu", "distance_Å": 2.98, "neighbours": 1, "spins": "opposed", "J_meV": -2.7}, {"pair": "Cu–Cu", "distance_Å": 3.23, "neighbours": 1, "spins": "opposed", "J_meV": -0.32}, {"pair": "Cu–Cu", "distance_Å": 4.65, "neighbours": 1, "spins": "parallel", "J_meV": -0.02}, {"pair": "Cu–Cu", "distance_Å": 4.87, "neighbours": 1, "spins": "opposed", "J_meV": 0.07}, {"pair": "Cu–Cu", "distance_Å": 5.19, "neighbours": 2, "spins": "opposed", "J_meV": -1.88}, {"pair": "Cu–Cu", "distance_Å": 5.25, "neighbours": 1, "spins": "opposed", "J_meV": -1.28}, {"pair": "Cu–Cu", "distance_Å": 5.56, "neighbours": 2, "spins": "parallel", "J_meV": 0.09}, {"pair": "Cu–Cu", "distance_Å": 5.56, "neighbours": 2, "spins": "parallel", "J_meV": -0.05}, {"pair": "Cu–Cu", "distance_Å": 5.86, "neighbours": 1, "spins": "parallel", "J_meV": -0.04}, {"pair": "Cu–Cu", "distance_Å": 5.93, "neighbours": 2, "spins": "opposed", "J_meV": 0.02}, {"pair": "Cu–Cu", "distance_Å": 6.49, "neighbours": 2, "spins": "parallel", "J_meV": 0.19}, {"pair": "Cu–Cu", "distance_Å": 6.53, "neighbours": 2, "spins": "parallel", "J_meV": 0.14}, {"pair": "Cu–Cu", "distance_Å": 7.34, "neighbours": 2, "spins": "opposed", "J_meV": -0.16}]}, "measured": ["The measured magnetic order of its Cu atoms is antiferromagnetic (quoted by Turnbull et al., Inorganic Chemistry, 2022).", "A real order can be non-collinear, or repeat over a longer distance than any of the few arrangements that are calculated.", "Measured on Cu2V2O7 (Fdd2): Néel temperature 35 K (from the magnetisation, on a polycrystal)."], "ground_state": {"method": "r²SCAN+U", "program": "dft", "energy_above_hull_meV_per_atom": 0, "magnetic_order": "antiferromagnetic"}, "notes_on_the_results": {"notes": ["They are fitted to E = −Σ J e·e over pairs of unit vectors, so a positive J favours parallel spins. There are 14 couplings, out to 7.3 Å, which take in those of longer bonds. Of the couplings, 1 is too small to tell from none, and taken as none. The fit misses the energies by 0.01 meV per spin, where those energies span 8.3 meV per spin.", "All of one atom's couplings add up to: Cu +8.95 meV. In such a sum each counts as positive where it favours this order. In the model, parallel spins lie 8.3 meV per spin above this order, with the structure held.", "In the model this order is stable against every small turn, so no spiral, canting or other order lies lower.", "The remaining notes are on the crystal's structure and ground state.", "The crystal's relaxation moved far from the starting structure."]}, "run_times": {"this_property": ["r²SCAN+U single point, 3 runs (22 atoms, 30 k-points, spin-polarised): 27 to 39 s each on 4 vCPUs (AMD EPYC), summing to 1.7 min.", "r²SCAN+U single point, 20 runs (spin-polarised): from 15 s (22 atoms, 30 k-points) to 44 s (44 atoms, 3×3×3 k-mesh) on 16 vCPUs (AMD EPYC), summing to 10 min.", "UppASD, classical Heisenberg Monte Carlo temperature scan with the model's ground state and spin waves (4 spins and 40 couplings per cell, supercells of some thousands of spins): 23 s on 16 vCPUs (AMD EPYC).", "Together these used 2.9 vCPU-hours."]}}